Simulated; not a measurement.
{"formula": "ZnIn2SeTe3", "space_group": "I-4", "property": "random alloy", "of": {"alloy": "ZnIn2(Se1-xTex)4", "x": 0.75}, "method": {"name": "r²SCAN+rVV10 on a special quasirandom cell of 84 atoms, at 0 K and without the entropy of mixing; the gap is HSE06's without spin–orbit coupling, self-consistent on one k-point, plus what a dense mesh adds in the end members, and with degenerate band edges averaged", "program": "The DFT code, and icet 4.0 for the arrangement", "known_error": "In our tests on 150 semiconductors to which it gave 1 to 4 eV, HSE06 missed the measured gap by 0.3 eV on average, and was up to about 1 eV too narrow in ionic ones; in 15 alloys, mostly of tetrahedral semiconductors, its bowing was 0.2 eV off on average."}, "notes": ["The distances are means over each shared site's 3 nearest atoms.", "The formation energy is relative to hcp Zn, fcc In, trigonal Te and trigonal Se.", "Coordinates of k are in the reciprocal axes of the conventional cell."], "values": {"band_gap_eV": 1.62, "band_gap_with_spin_orbit_eV": 1.4, "gap_type": "direct", "valence_top_at": "Γ", "conduction_bottom_at": "Γ", "gaps_to_the_conduction_edge_at_other_points_eV": {"zone-boundary point k = (0.5, 0.5, 0)": 2.08}, "bowing_at_this_x_eV": 0.85, "end_members_gaps_in_this_structure_eV": {"ZnIn2Se4": 1.94, "ZnIn2Te4": 1.73}, "mixing_energy_meV_per_atom": 10.2, "interaction_parameter_eV_per_shared_site": 0.096, "formation_energy_eV_per_atom": -0.529, "density_g_per_cm3": 5.65, "volume_Å3_per_atom": 31.76, "volume_above_vegards_law_percent": 0.3, "mean_nearest_neighbour_distances_Å": {"Zn–Se": 2.48, "Zn–Te": 2.65, "In–Se": 2.63, "In–Te": 2.8}}, "structure": {"cell": {"a": 6.046, "c": 12.166}, "sites": [["Zn", "2a", 0, 0, 0], ["In", "2b", 0, 0, 0.5], ["In", "2c", 0, 0.5, 0.25], [{"Se": 0.25, "Te": 0.75}, "8g", 0.2144, 0.2638, 0.8682]], "relaxed_in": "r²SCAN+rVV10", "starting_structure": "one between the relaxed ZnIn2Se4 and ZnIn2Te4, both begun in the structure of ZnIn2Se4, which is a measured one from the Crystallography Open Database"}, "ground_state": {"method": "r²SCAN+rVV10", "program": "dft", "energy_above_hull_meV_per_atom": 10}, "notes_on_the_results": {"notes": ["The gap with spin–orbit coupling is HSE06's, less the 0.22 eV that the coupling takes from r²SCAN+rVV10's gap in this cell.", "The structure is the supercell's average, in ZnIn2Se4's symmetry, and the atoms lie up to 0.19 Å from its sites. A learned potential took the relaxation's first steps, and DFT finished it."]}, "run_times": {"this_property": ["r²SCAN+rVV10 single point, 2 runs (7 atoms): 13 s (4×4×4 k-mesh, spin-polarised) and 13 s (200 k-points) on 4 vCPUs (AMD EPYC).", "r²SCAN+rVV10 relaxation (7 atoms, 4×4×4 k-mesh, 5 steps): 15 s on 4 vCPUs (AMD EPYC).", "r²SCAN+rVV10 single point with band energies, 2 runs (7 atoms, 4×4×4 k-mesh): 7 s (bands at 3 k-points) and 15 s (bands at 62 k-points) on 4 vCPUs (AMD EPYC).", "The learned potential PET-MAD, first guess at the structure, which DFT may not use (7 atoms): 12 s on 4 vCPUs (AMD EPYC).", "r²SCAN+rVV10 single point, 4 runs (7 atoms): from 14 s (36 k-points, spin-polarised) to 17 s (96 k-points) on 4 vCPUs (AMD EPYC), summing to 61 s.", "r²SCAN+rVV10 relaxation (7 atoms, 36 k-points, 5 steps): 12 s on 4 vCPUs (AMD EPYC).", "r²SCAN+rVV10 relaxation (84 atoms, 2×2×2 k-mesh, 4 steps): 2.6 min on 16 vCPUs (AMD EPYC).", "r²SCAN+rVV10 single point with band energies, 4 runs (7 atoms): from 6 s (12 k-points, bands at 3 k-points) to 20 s (36 k-points, bands at 62 k-points) on 4 vCPUs (AMD EPYC), summing to 46 s.", "r²SCAN+rVV10 single point with band energies (84 atoms, 1 k-point, bands at 3 k-points): 30 s on 16 vCPUs (AMD EPYC).", "The learned potential PET-MAD, relaxations of the shaken end members, with the choice of their supercell (84 atoms): 41 s on 4 vCPUs (AMD EPYC).", "HSE06 single point with band energies, 4 runs (7 atoms, bands at 3 k-points): from 18 s (12 k-points) to 20 s (75 k-points) on 16 vCPUs (AMD EPYC), summing to 75 s.", "icet and the learned potential PET-MAD, search for a special quasirandom structure, and its relaxation to start DFT from (84 atoms): 59 s on 4 vCPUs (AMD EPYC).", "r²SCAN+rVV10+SOC single point with band energies, 2 runs (7 atoms, 12 k-points, bands at 3 k-points): 18 to 23 s each on 4 vCPUs (AMD EPYC).", "r²SCAN+rVV10+SOC single point with band energies (84 atoms, 1 k-point, bands at 1 k-point): 1.7 min on 16 vCPUs (AMD EPYC).", "HSE06 single point with unfolded bands (84 atoms, 1 k-point, bands at 2 k-points): 39 min on 32 vCPUs (AMD EPYC).", "Together these used 23 vCPU-hours.", "Its runs, timed or not, include those on its pure end members."]}}